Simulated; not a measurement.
{"material": "amorphous SiO₂/largely crystalline HfO₂ with an oxide layer of 50% B and 50% Lu", "family": "dipole layers between amorphous silica and largely crystalline hafnia", "design": {"dopant": "B", "codopant": "Lu", "share": 50}, "added_cations_1e14_per_cm2": {"B": 3.63, "Lu": 3.63}, "method": "Learned potentials made this structure. NEP89 quenched the two films, and PET-MAD relaxed them, and then, with every mass set to 25 u, melted the middle of the stack at 5000 K, held it at 3200 K for 4.5 ps, cooled it to 1400 K in 9 ps and then to 100 K, and relaxed it. r²SCAN at 500 eV (PAW, Γ point, dipole correction) then relaxed it for up to 12 steps, towards 0.12 eV/Å. Atoms tagged 0 stayed where the potentials put them, and those tagged 2 moved as one body. The undoped stacks' and crystalline oxides' values were calculated beforehand in the DFT code, with the same PAW files. A threshold shift is the vacuum step of a blank, which is the same stack with a layer of HfO₂, less this stack's.", "check_against_measurements": "This method missed its check: for six elements, differences between mean shifts were 0.32 V off, where 0.25 was allowed and predicting no change gives 0.44. That supports a large change's direction, and not its size. The other quantities are unchecked. No measured shift was compared for B. No measured shift was compared for Lu.", "limits": "There is no silicon channel, gate metal or fixed charge, and the layer was put at the interface by hand. The potentials have no explicit long-range electrostatics. PET-MAD's energies favour large dipoles more than r²SCAN's do, so it probably exaggerates differences between layers. The slab's free faces can set its gap. The melt's height is fixed by an assumed volume for each oxide, which the added thickness mostly repeats.", "note": "This is one small glass. Its step scatters from glass to glass by 0.6 to 1.2 V, depending on the layer, so only the mean of many is a prediction. A state's shares are as the DFT code divides it among the atoms, and another division would give other shares.", "zero_of_the_shifts": "The blank only adds HfO₂ to HfO₂, which should shift nothing, yet its vacuum step lies 0.26 ± 0.05 V from that of the stack with no layer, for an unknown cause. So the zero of these shifts is unsure by about that much, and those from the blank were mostly more negative than the measured ones. This layer's mean shift is negative from the blank and positive from the stack with no layer, so the calculation doesn't show which way it moves a threshold.", "threshold_shift_of_all_cells_V": {"mean": -0.141, "standard_error": 0.079, "cells": 125, "mean_from_the_stack_with_no_layer": 0.133}, "r2SCAN": {"vacuum_step_hafnia_less_silica_eV": -1.845, "slab_gap_eV": 3.795, "highest_filled_state_shares": {"O": 0.93, "Si": 0.04, "Hf": 0.0, "B": 0.0, "Lu": 0.03}, "lowest_empty_state_shares": {"O": 0.41, "Si": 0.0, "Hf": 0.57, "B": 0.01, "Lu": 0.01}, "threshold_shift_V": 0.253, "largest_force_left_eV_per_angstrom": 0.104, "dopants": {"B": {"effective_coordination_number": 2.99, "oxygen_bond_angstrom": 1.371, "share_of_its_oxygens_on_Si": 0.18, "share_of_its_oxygens_on_Hf": 0.73}, "Lu": {"effective_coordination_number": 4.68, "oxygen_bond_angstrom": 2.151, "share_of_its_oxygens_on_Si": 0.32, "share_of_its_oxygens_on_Hf": 0.74}}, "Si_O_Si_bridges": 44, "oxygens_on_one_Si": 8, "O_O_bonds": 0}, "structure_from_the_learned_potentials": {"cell_angstrom": [10.5, 10.5, 29.0], "elements": "O O O Si O O Si O O Si Si Si O O Si Si O Si O Si O Si Si Si O O Si O Si O O O Si Si O O Si O O Si O O Si O O O O O O O O O O Si O Si Si O O Si O O O O O O O O Si O O O O O O O Hf Hf Hf Hf Hf Hf O Hf O Hf O O O O Hf O Hf O O O Hf O O Hf O O O O O O Hf Hf O O O O Hf Hf O O O O O O O O O O Hf O O O O O Hf Hf Hf Hf O Hf O Hf O O O O O Hf B B B Lu B O Lu O O O O O O Lu Lu O O O O O", "tags": "10010000100000111011110111110010001010000100001011110011000110000111010121122221211111121222112222112211111121212121211121222121221122221212122111111111111111111111", "positions_angstrom": [[1.174, 10.231, 12.838], [1.394, 6.51, 7.54], [8.62, 4.161, 5.283], [0.488, 6.507, 11.123], [8.257, 10.079, 8.823], [5.277, 7.773, 5.755], [3.845, 8.242, 6.323], [9.301, 0.424, 6.721], [4.968, 8.331, 10.295], [4.896, 7.31, 9.033], [1.675, 0.043, 8.908], [8.517, 4.153, 8.411], [9.757, 8.275, 7.454], [2.667, 0.768, 7.871], [8.362, 9.979, 10.435], [7.039, 2.342, 11.156], [5.683, 2.247, 12.071], [6.628, 7.547, 6.609], [4.324, 5.919, 9.703], [2.504, 0.104, 11.984], [4.056, 2.145, 10.022], [5.875, 4.165, 15.626], [4.367, 3.67, 6.326], [4.63, 8.26, 11.896], [9.887, 9.896, 11.031], [10.013, 5.317, 11.626], [8.448, 4.97, 11.32], [0.446, 7.738, 12.194], [2.022, 5.938, 6.158], [6.277, 7.185, 8.176], [7.517, 8.909, 11.195], [3.202, 4.806, 6.191], [3.911, 0.792, 6.861], [8.727, 9.536, 7.372], [6.545, 2.601, 9.629], [3.847, 7.892, 7.927], [10.424, 9.258, 12.449], [3.892, 2.138, 5.903], [4.679, 3.568, 7.915], [0.535, 7.675, 8.261], [0.061, 2.708, 6.452], [8.089, 3.413, 11.722], [7.195, 4.681, 5.953], [7.486, 8.92, 6.541], [1.434, 8.998, 8.505], [0.747, 5.16, 5.441], [5.82, 4.978, 14.293], [3.81, 9.864, 6.08], [0.03, 7.09, 9.682], [7.756, 0.875, 11.243], [5.805, 8.421, 12.991], [3.11, 1.576, 12.382], [7.202, 4.192, 7.491], [10.064, 4.243, 6.102], [7.463, 5.996, 11.976], [3.551, 5.634, 11.127], [5.148, 2.332, 8.843], [7.341, 6.294, 5.892], [0.371, 0.977, 8.707], [4.138, 2.554, 11.592], [2.162, 0.121, 10.416], [2.702, 7.331, 5.568], [9.688, 4.899, 7.554], [8.979, 2.593, 8.528], [5.714, 4.137, 5.475], [1.965, 5.872, 10.966], [3.812, 4.138, 11.694], [8.273, 4.988, 9.72], [9.943, 1.676, 7.576], [4.082, 6.746, 12.191], [5.21, 1.019, 7.857], [3.607, 9.46, 12.21], [10.033, 0.878, 23.717], [7.266, 3.357, 15.919], [6.582, 2.042, 19.284], [1.284, 3.271, 21.701], [3.036, 4.689, 22.182], [1.284, 2.026, 23.289], [8.289, 7.271, 23.292], [8.304, 3.055, 19.512], [6.536, 4.69, 22.182], [4.838, 2.877, 19.729], [1.456, 1.63, 18.01], [8.187, 8.662, 19.326], [9.455, 4.286, 16.01], [2.898, 0.301, 18.458], [5.63, 5.126, 16.933], [8.295, 8.52, 21.71], [6.343, 4.438, 20.043], [1.285, 5.799, 21.902], [10.036, 9.935, 22.195], [1.287, 8.52, 21.709], [1.362, 3.006, 19.586], [8.358, 4.794, 18.421], [10.04, 8.567, 23.672], [3.035, 8.569, 23.665], [8.285, 2.024, 23.287], [3.033, 3.321, 23.657], [4.012, 9.22, 17.801], [6.565, 5.797, 18.566], [10.034, 3.32, 23.662], [4.784, 0.55, 21.898], [9.779, 7.279, 19.463], [9.926, 9.757, 19.958], [3.023, 9.429, 20.076], [1.695, 6.761, 18.725], [5.004, 8.504, 19.52], [3.156, 5.392, 17.979], [4.787, 5.803, 21.894], [7.77, 7.138, 17.446], [6.533, 3.32, 23.653], [1.322, 4.319, 18.035], [3.033, 9.937, 22.191], [5.356, 10.054, 16.041], [3.04, 6.126, 23.71], [3.199, 1.674, 19.907], [8.287, 0.547, 21.903], [10.226, 4.439, 20.086], [6.552, 9.78, 20.081], [4.571, 6.623, 18.852], [3.035, 0.88, 23.713], [0.759, 8.754, 15.336], [1.283, 0.548, 21.904], [4.782, 3.277, 21.699], [6.534, 9.938, 22.191], [4.262, 1.148, 17.033], [6.537, 6.127, 23.71], [3.092, 4.331, 20.04], [8.291, 3.271, 21.701], [8.288, 5.8, 21.898], [1.039, 8.395, 19.641], [10.314, 5.62, 18.423], [4.783, 2.026, 23.283], [4.788, 7.273, 23.289], [10.036, 6.125, 23.715], [10.036, 4.686, 22.187], [6.757, 7.312, 19.852], [1.287, 7.272, 23.293], [4.01, 3.339, 17.854], [6.538, 8.569, 23.662], [1.334, 9.543, 18.015], [4.786, 8.525, 21.706], [6.532, 0.88, 23.711], [9.482, 8.291, 15.614], [4.307, 2.509, 16.791], [7.075, 8.141, 16.84], [8.514, 3.332, 16.439], [2.541, 8.236, 16.261], [9.437, 5.62, 15.679], [6.39, 0.467, 14.725], [10.096, 0.634, 18.049], [6.426, 9.012, 17.682], [10.223, 6.449, 16.491], [7.035, 8.357, 15.496], [9.982, 1.958, 19.725], [9.059, 9.353, 17.327], [3.986, 9.164, 15.127], [6.803, 6.646, 13.749], [7.2, 10.014, 13.07], [8.882, 2.397, 17.383], [9.214, 9.25, 13.62], [2.949, 6.221, 16.301], [8.763, 6.347, 14.751], [4.722, 2.994, 15.619]]}, "structure_after_r2SCAN": {"cell_angstrom": [10.5, 10.5, 29.0], "elements": "O O O Si O O Si O O Si Si Si O O Si Si O Si O Si O Si Si Si O O Si O Si O O O Si Si O O Si O O Si O O Si O O O O O O O O O O Si O Si Si O O Si O O O O O O O O Si O O O O O O O Hf Hf Hf Hf Hf Hf O Hf O Hf O O O O Hf O Hf O O O Hf O O Hf O O O O O O Hf Hf O O O O Hf Hf O O O O O O O O O O Hf O O O O O Hf Hf Hf Hf O Hf O Hf O O O O O Hf B B B Lu B O Lu O O O O O O Lu Lu O O O O O", "tags": "10010000100000111011110111110010001010000100001011110011000110000111010121122221211111121222112222112211111121212121211121222121221122221212122111111111111111111111", "positions_angstrom": [[1.204, 10.227, 12.848], [1.394, 6.51, 7.54], [8.62, 4.161, 5.283], [0.49, 6.496, 11.111], [8.257, 10.079, 8.823], [5.277, 7.773, 5.755], [3.845, 8.242, 6.323], [9.301, 0.424, 6.721], [4.981, 8.332, 10.295], [4.896, 7.31, 9.033], [1.675, 0.043, 8.908], [8.517, 4.153, 8.411], [9.757, 8.275, 7.454], [2.667, 0.768, 7.871], [8.384, 9.953, 10.428], [7.046, 2.318, 11.142], [5.697, 2.258, 12.066], [6.628, 7.547, 6.609], [4.318, 5.922, 9.697], [2.528, 0.106, 11.979], [4.061, 2.143, 10.024], [5.883, 4.02, 15.662], [4.367, 3.67, 6.326], [4.637, 8.246, 11.891], [9.905, 9.906, 11.047], [9.99, 5.334, 11.635], [8.444, 4.934, 11.316], [0.494, 7.732, 12.177], [2.022, 5.938, 6.158], [6.277, 7.185, 8.176], [7.582, 8.848, 11.187], [3.202, 4.806, 6.191], [3.911, 0.792, 6.861], [8.727, 9.536, 7.372], [6.552, 2.592, 9.622], [3.847, 7.892, 7.927], [10.466, 9.245, 12.44], [3.892, 2.138, 5.903], [4.679, 3.568, 7.915], [0.535, 7.675, 8.261], [0.061, 2.708, 6.452], [8.132, 3.362, 11.702], [7.195, 4.681, 5.953], [7.486, 8.92, 6.541], [1.434, 8.998, 8.505], [0.747, 5.16, 5.441], [5.91, 4.881, 14.36], [3.81, 9.864, 6.08], [0.028, 7.084, 9.678], [7.736, 0.835, 11.229], [5.829, 8.385, 12.971], [3.128, 1.575, 12.385], [7.202, 4.192, 7.491], [10.064, 4.243, 6.102], [7.403, 5.905, 11.976], [3.544, 5.625, 11.112], [5.148, 2.332, 8.843], [7.341, 6.294, 5.892], [0.371, 0.977, 8.707], [4.15, 2.557, 11.589], [2.165, 0.112, 10.418], [2.702, 7.331, 5.568], [9.688, 4.899, 7.554], [8.979, 2.593, 8.528], [5.714, 4.137, 5.475], [1.955, 5.841, 10.958], [3.823, 4.139, 11.694], [8.268, 4.983, 9.721], [9.943, 1.676, 7.576], [4.066, 6.741, 12.182], [5.21, 1.019, 7.857], [3.638, 9.467, 12.201], [10.198, 0.719, 23.666], [7.23, 3.195, 16.058], [6.731, 1.887, 19.242], [1.448, 3.112, 21.65], [3.201, 4.529, 22.131], [1.448, 1.866, 23.238], [8.454, 7.111, 23.241], [8.442, 2.918, 19.45], [6.7, 4.53, 22.13], [4.984, 2.716, 19.682], [1.601, 1.492, 17.975], [8.344, 8.539, 19.294], [9.409, 4.108, 15.794], [3.034, 0.156, 18.415], [5.583, 4.948, 17.0], [8.46, 8.36, 21.658], [6.52, 4.276, 19.99], [1.45, 5.64, 21.851], [10.201, 9.775, 22.144], [1.452, 8.361, 21.658], [1.522, 2.877, 19.524], [8.52, 4.65, 18.347], [10.204, 8.407, 23.62], [3.2, 8.409, 23.614], [8.449, 1.864, 23.236], [3.198, 3.162, 23.606], [4.13, 9.057, 17.756], [6.722, 5.649, 18.523], [10.199, 3.16, 23.611], [4.949, 0.391, 21.847], [9.929, 7.149, 19.377], [10.086, 9.623, 19.914], [3.165, 9.274, 20.026], [1.85, 6.65, 18.619], [5.152, 8.353, 19.463], [3.367, 5.232, 17.898], [4.951, 5.644, 21.843], [7.82, 6.935, 17.279], [6.697, 3.16, 23.602], [1.49, 4.186, 17.976], [3.198, 9.777, 22.14], [5.428, 9.87, 15.982], [3.204, 5.966, 23.659], [3.36, 1.502, 19.882], [8.452, 0.387, 21.852], [10.392, 4.302, 20.024], [6.713, 9.63, 20.04], [4.721, 6.481, 18.855], [3.199, 0.721, 23.662], [0.827, 8.565, 15.326], [1.447, 0.389, 21.853], [4.947, 3.117, 21.647], [6.699, 9.778, 22.139], [4.349, 0.968, 16.957], [6.701, 5.967, 23.658], [3.252, 4.182, 19.991], [8.455, 3.112, 21.65], [8.452, 5.64, 21.847], [1.192, 8.254, 19.586], [10.491, 5.493, 18.365], [4.948, 1.867, 23.232], [4.952, 7.113, 23.237], [10.2, 5.965, 23.663], [10.201, 4.527, 22.135], [6.938, 7.156, 19.783], [1.451, 7.112, 23.242], [4.076, 3.121, 17.833], [6.702, 8.409, 23.611], [1.458, 9.412, 17.959], [4.95, 8.366, 21.655], [6.697, 0.72, 23.66], [9.548, 8.132, 15.562], [4.361, 2.328, 16.742], [7.142, 7.998, 16.787], [8.549, 3.182, 16.388], [2.611, 8.076, 16.27], [9.458, 5.458, 15.566], [6.405, 0.383, 14.703], [10.236, 0.5, 17.973], [6.526, 8.843, 17.665], [10.258, 6.228, 16.423], [7.075, 8.283, 15.449], [10.113, 1.824, 19.648], [9.159, 9.188, 17.307], [4.035, 8.99, 15.092], [6.799, 6.585, 13.754], [7.252, 9.963, 13.046], [9.011, 2.25, 17.296], [9.279, 9.196, 13.631], [3.103, 6.078, 16.241], [8.821, 6.249, 14.652], [4.705, 2.883, 15.572]]}, "run_times": ["melt and quench of 2 cells with the learned potential PET-MAD, 64 runs (164 atoms): 3,859 to 5,714 s each on 4 vCPUs (AMD EPYC, Intel Xeon).", "r²SCAN relaxation, 127 runs (164 atoms): 118 to 786 s each on 16 vCPUs (AMD EPYC, Intel Xeon).", "HSE06 single point, 4 runs (164 atoms): 453 to 815 s each on 16 vCPUs (AMD EPYC, Intel Xeon)."]}